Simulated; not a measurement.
{"formula": "Mn2FeIr", "space_group": "I4/mmm", "property": "magnetic ground state among collinear orders", "method": {"name": "r²SCAN", "program": "dft", "known_error": "On metals of V to Ni other than oxides and halides in our tests, it told rightly whether a magnet has a net moment or is an antiferromagnet in 82 of 96, made strong magnets' net moments 14% too large on average, and gave moments to 13 of 22 that have no magnetic order. Its competing phases and elements may have used any of our builds. Put on one zero, their energies agreed within 0.13 meV per atom in nine of ten, but about one magnetic run in fifty ended in another state."}, "notes": ["The moments are spins alone, and a site's is that within a sphere whose radius is about 0.4 of its atom's shortest bond.", "The values with spin–orbit coupling rest on a further run, with no atom moved and the spins started along c. All the others leave it out.", "r²SCAN puts the magnetic metals Cr, Fe and Co too low in energy beside many of their compounds, so one that has been made can seem unstable, most of all where that element is among its competing phases.", "Plain r²SCAN's moments in the antiferromagnetic metals that we tested were about right where the measured ones are large, but 1 to 2 μB too high where those are about 2 μB or less. Plain r²SCAN also gives moments, small or large, to many metals that have no magnetic order.", "r²SCAN's large moments on Mn made several metals' volumes over 5% too large in our tests."], "caution": "Some of these results are doubtful; see the notes after them.", "structure": {"cell": {"a": 3.748, "c": 7.518}, "sites": [["Mn", "4d", 0, 0.5, 0.25], ["Fe", "2a", 0, 0, 0], ["Ir", "2b", 0, 0, 0.5]], "relaxed_in": "r²SCAN", "starting_structure": "a calculated one from the Alexandria database"}, "values": {"magnetic_order": "antiferromagnetic", "kind_of_order_is_decided_in_this_method": true, "net_moment_μB_per_formula_unit": 0.0, "site_moments_μB": {"Mn": [3.53, -3.53], "Fe": [2.58, -2.58], "Ir": [0.12, -0.12]}, "with_spin_orbit": {"sizes_of_spin_moments_μB": {"Mn": 3.51, "Fe": 2.59}}, "without_it_on_the_same_k_points": {"sizes_of_spin_moments_μB": {"Mn": 3.53, "Fe": 2.6}}, "list_of_orders": [{"order": "the ground state's order (spins opposed in all of the Mn–Mn pairs at 2.65 Å, half of the Fe–Mn pairs at 2.65 Å and none of the Mn–Mn pairs at 3.75 Å)", "energy_meV_per_magnetic_atom": -330}, {"order": "spins opposed in all of the Mn–Mn pairs at 2.65 Å, half of the Fe–Mn pairs at 2.65 Å and 1/3 of the Mn–Mn pairs at 3.75 Å", "energy_meV_per_magnetic_atom": -274}, {"order": "spins opposed in half of the Mn–Mn pairs at 2.65 Å, half of the Fe–Mn pairs at 2.65 Å and 2/3 of the Mn–Mn pairs at 3.75 Å", "energy_meV_per_magnetic_atom": -175}, {"order": "Fe opposed to Mn (spins opposed in none of the Mn–Mn pairs at 2.65 Å, all of the Fe–Mn pairs at 2.65 Å and none of the Mn–Mn pairs at 3.75 Å)", "energy_meV_per_magnetic_atom": -169}, {"order": "parallel spins", "energy_meV_per_magnetic_atom": 0}]}, "ground_state": {"method": "r²SCAN", "program": "dft", "energy_above_hull_meV_per_atom": 82}, "notes_on_the_results": {"notes": ["By their coarse meshes of k-points, the list's energies can be several meV off.", "Spins are opposed in all of the Mn–Mn pairs at 2.65 Å and in half of the Fe–Mn pairs at 2.65 Å. The spins form alternating (100) layers, 1.9 Å apart.", "This is the lowest state found from 16 collinear starts. The list's distances and energies, per Mn or Fe atom, are from rougher runs with fewer k-points, on one structure close to the final one. With the two compared states relaxed and with the full k-points, this state lies 306 meV per Mn or Fe atom below parallel spins. The list leaves out further states, from −171 up.", "In its magnetic order, a distortion strains the crystal by up to 0.9% and shifts atoms by up to 0.01 Å, which is averaged out in the structure that is given."]}}